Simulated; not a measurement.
{"fragment": "H", "formula": "H", "covered_by": "CH*, 10 in the cell, or 9.8 a nm²", "face": "Ru(0001)", "about": "Part of a network of reactions for the thermal atomic layer deposition of Ru on itself. The slab was cut from the crystal at rev-vdW-DF2's lattice (a = 2.711, c = 4.276 Å), and is 6.4 Å thick, with its lowest 50% of atoms held. In rev-vdW-DF2's tests of this slab with Cl, CO and an adatom, a finer k-mesh than the energies' moved an energy of adsorption by up to 0.01 eV (0.5%), a wider cell (where the site was the same) by 0.01 eV (0.6%), and more held layers by 0.07 eV (3.3%), where the percentages are of those energies' mean size.", "method": "Plane-wave PAW DFT in our DFT code. rev-vdW-DF2 made the structures and vibrations, from starts that learned potentials proposed, and r²SCAN+rVV10, optB88-vdW and RPBE are single points on those structures. optB88-vdW is close kin to rev-vdW-DF2, so their agreement shows little. RPBE has no dispersion, so it binds large fragments too weakly, to the slab and to each other. A star marks what is adsorbed. Energies are electronic, with no zero-point energy unless they say so. PET-MAD ran with D3 dispersion. The slab is Ru64, with its lowest 32 atoms held, in a cell of 1.02 nm² by 22.5 Å, with a dipole correction. Its k-mesh is 2×2 shifted for structures and 3×3 shifted for energies, which are extrapolated from a Gaussian smearing of 0.2 eV. Each energy had a search for lower electronic states. rev-vdW-DF2's also tested for a magnet, and the other methods have spin only where it found one. In a bond or a structure the slab's atoms are marked (s) and the layer's (l), and z is from the slab's highest atom under the layer alone. Atoms count as bonded within 1.22 times the sum of their covalent radii plus 0.1 Å, and hollows of different stacking aren't told apart. Wavenumbers are with the slab held still, so by the reduced mass the stretch of a bond to one of its atoms is too low, by up to about half where that atom is much the lighter. The layer is held still too, so the stretch of a heavy atom's bond to one of its light atoms can be several times too low. The layer's copies are spectators, and whatever the equation names is added to them. Every structure has that same count, which stay whole on the slab but are arranged anew, and its energy is taken against the layer alone, as its own search arranged it, which needn't be the lowest way. What is added can squeeze the spectators into the rest of a small cell, which can cost more than on a wide face at this coverage. Only a metal atom that is added, bare or in a complex, may bond to spectators, and not if one of its ligands is their like. Any other bond to one counts as another species, and so as another step. Whether such a layer would form, or last at a process's temperature, isn't tested here.", "the_layer_alone_in_rev-vdW-DF2": {"copies_by_their_bonds": {"C to 3 Ru": 10}}, "known_errors": ["Against 9 binding energies of H, O and small molecules on Ru, Rh and Ir, derived from measurements, the mean absolute error was 0.33 eV (29% of the mean size) in rev-vdW-DF2, 0.49 (43%) in r²SCAN+rVV10, 0.33 (29%) in optB88-vdW and 0.29 (25%) in RPBE. In rev-vdW-DF2, all of them were too strong. RPBE's error is mostly that of NH₃ and two alkanes, which it binds too weakly or not at all. In rev-vdW-DF2, 7 differences between them of over 0.2 eV (0.61 on average) were 25% off, and 100% had the right sign. So rev-vdW-DF2 missed our pass mark (0.2 eV and 25%, with differences under 50% off and 85% right in sign). Trends between faces are barely tested. No measured case had a halogen, a precursor or a large ligand, or was on Mo or a compound.", "That check is of clean faces. Among spectators only two values were checked, water's binding among O on Ru and CO's barrier to burning among O on Rh (with 0.44 of a layer, against the measured 0.5), and the mean absolute error was 0.18 eV (20% of the mean size) in rev-vdW-DF2, 0.33 (37%) in r²SCAN+rVV10, 0.18 (21%) in optB88-vdW and 0.27 (30%) in RPBE. These are too few for a pass.", "A lower arrangement may exist. A fragment that is no step's reactant has seldom had such a start.", "Of 161 random states and tops on covered faces, a search twice as long from another seed found one lower by over 0.1 eV for 29 (18%), by 1.12 eV at most, and only a higher one for 25. It found one for 1 of the 2 that had none.", "In 14 random cases with no spin in the narrower cells, VASP's r²SCAN+rVV10 gave the saddles' heights over their two ends within 0.008 eV of this program's on average (1.0% of their mean size), and 0.04 eV at worst."], "search": "The learned potential PET-MAD relaxed 56 starts, and then 32 changes to the lowest. Some were set aside, as two spectators came within bonding distance (5 starts). Another learned potential relaxed the lowest again. DFT relaxed 4 of the proposed structures.", "reaction": "0.5 H2(g) → H*", "its_energy_eV": {"covered": {"rev-vdW-DF2": -0.51, "r²SCAN+rVV10": -0.59, "optB88-vdW": -0.44, "RPBE": -0.36, "range": "0.23 eV, 48% of their mean size (0.15 eV without RPBE)", "signs": "agree"}, "clean": {"rev-vdW-DF2": -0.62, "r²SCAN+rVV10": -0.73, "optB88-vdW": -0.56, "RPBE": -0.47}}, "rise_from_the_clean_face_eV": {"rev-vdW-DF2": 0.11, "r²SCAN+rVV10": 0.14, "optB88-vdW": 0.11, "RPBE": 0.11, "range": "0.03 eV, 26% of their mean size (0.03 eV without RPBE)", "signs": "agree"}, "in_rev-vdW-DF2": {"bonded": "H to 3 Ru", "bonded_on_the_clean_face": "H to 3 Ru", "bonds_to_the_slab_Å": {"H1–Ru(s)": [1.84, 1.92, 1.94]}, "bader_charge_e": -0.24, "work_function_eV": {"the_layer_alone": 4.29, "with_it": 4.29}, "wavenumbers_cm-1": "705 755 1202", "to_the_nearest_spectators_Å": ["H1–C(l) 3.05", "H1–C(l) 4.01", "H1–C(l) 4.04"], "structure_Å": "H1 0.00 0.00 0.95; Ru(s) 0.00 -1.53 -0.20; Ru(s) -1.36 0.76 -0.21; Ru(s) 1.31 0.74 -0.12; C(l) 2.62 1.54 1.17; C(l) -1.42 3.75 1.19; C(l) -3.96 -0.74 1.20"}, "run_times": ["a search for a fragment's layers with the learned potential PET-MAD (104 atoms): 704 s on 16 vCPUs (AMD EPYC).", "anneals by molecular dynamics, and relaxations with a learned potential, and not DFT (84 atoms): 109 s on one shared H100.", "relaxations with a learned potential, and not DFT, 2 runs (84 to 85 atoms): 1 s each on one shared H100.", "rev-vdW-DF2 relaxation of a slab in our DFT code, 9 runs (84 to 85 atoms): 39 to 206 s each on 16 vCPUs (AMD EPYC, Intel Xeon).", "rev-vdW-DF2 single point on a slab in our DFT code, with a search for lower electronic states, 3 runs (84 to 85 atoms): 26 to 282 s each on 16 vCPUs (AMD EPYC).", "a search for a fragment's poses with the learned potential PET-MAD (65 atoms): 41 s on 16 vCPUs (AMD EPYC).", "a search for a fragment's poses among spectators with the learned potential PET-MAD (85 atoms): 184 s on 16 vCPUs (AMD EPYC).", "r²SCAN+rVV10 single point on a slab in our DFT code, with a search for lower electronic states, 2 runs (84 to 85 atoms): 123 to 131 s each on 16 vCPUs (AMD EPYC).", "optB88-vdW single point on a slab in our DFT code, with a search for lower electronic states, 2 runs (84 to 85 atoms): 40 to 58 s each on 16 vCPUs (AMD EPYC).", "RPBE single point on a slab in our DFT code, with a search for lower electronic states, 2 runs (84 to 85 atoms): 27 to 182 s each on 16 vCPUs (AMD EPYC, Intel Xeon).", "rev-vdW-DF2 force constants of an adsorbate by finite differences in our DFT code (85 atoms): 90 s on 16 vCPUs (AMD EPYC)."]}